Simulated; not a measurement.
{"formula": "Zr5CoSb3", "space_group": "P6_3/mcm", "property": "a calculation that gave no result", "of": {"calculation": "a slab", "settings": {"faces": 3, "most_electrons": 2100, "hybrid_electrons": 1200, "states": true, "thickness": 12, "hybrid": false}, "face": "(1 0 -1 1)", "cut": "2 of 2"}, "method": {"name": "a slab, for the crystal as relaxed in r²SCAN", "program": "dft"}, "notes": ["The remaining notes are on the crystal's structure and ground state.", "r²SCAN puts the magnetic metals Cr, Fe and Co too low in energy beside many of their compounds, so one that has been made can seem unstable, most of all where that element is among its competing phases.", "r²SCAN can give a metal moments that are too large, or that the real one lacks, and can choose the wrong order."], "structure": {"cell": {"a": 8.632, "c": 5.774}, "sites": [["Zr", "4d", "1/3", "2/3", 0], ["Zr", "6g", 0.2537, 0, 0.25], ["Co", "2b", 0, 0, 0], ["Sb", "6g", 0.6097, 0, 0.25]], "relaxed_in": "r²SCAN", "starting_structure": "a calculated one from the Materials Project"}, "ground_state": {"method": "r²SCAN", "program": "dft", "energy_above_hull_meV_per_atom": 17, "magnetic_order": "antiferromagnetic"}, "notes_on_the_results": {"notes": ["The slab of (1 0 -1 1) gave no values. A run needed more time or memory than it was given."]}, "run_times": {"this_calculation": ["The learned potential PET-OMat, first guess at the structure, which DFT may not use (18 atoms): 14 s on 4 vCPUs (AMD EPYC).", "The learned potential PET-OMat, screening and relaxations of candidate slabs, 3 runs (at most 96 atoms): from 34 s (1 face) to 1.9 min (11 faces) on 16 vCPUs (Intel Xeon), summing to 3.2 min.", "r²SCAN relaxation in a fixed cell, 4 runs (spin-polarised, cell with vacuum): from 1.9 min (36 atoms, 25 k-points, 7 steps) to 17 min (54 atoms, 20 k-points, 11 steps) on 16 vCPUs, summing to 29 min.", "r²SCAN single point, 8 runs (spin-polarised): from 80 s (36 atoms, 49 k-points, cell with vacuum) to 16 min (54 atoms, 42 k-points, cell with vacuum) on 16 vCPUs, summing to 36 min.", "r²SCAN relaxation in a fixed cell, with its SCF unconverged, 2 runs (54 atoms, 20 k-points, spin-polarised, cell with vacuum, 3 steps): 2.0 to 8.5 h each on 16 vCPUs.", "r²SCAN relaxation in a fixed cell, out of memory (54 atoms, 20 k-points, spin-polarised, cell with vacuum): 4 s on 32 vCPUs (Intel Xeon).", "Together these used 186 vCPU-hours."]}}